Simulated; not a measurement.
{"formula": "ScAlTeO6", "space_group": "P-31c", "property": "point defect", "of": {"defect": "O vacancy"}, "method": {"name": "HSE06 supercell at one k-point, with the atoms held where r²SCAN left them after a search in PBEsol, and corrected for its size", "program": "VASP 6.6.1, with our DFT code for the band gap and the permittivities, and pydefect 0.10.1 for the correction", "known_error": "Seven anion vacancies' levels were 0.5 eV from measured ones on average."}, "notes": ["Charges from +2 to 0 were calculated, in a supercell of 72 atoms whose images lie 9.9 Å apart. There, at one mean-value k-point, away from Γ, VASP relaxed six defect structures with PBEsol, and then, with r²SCAN, the best at each charge that the defect held. A relaxation stops, often at its first step in the second functional, once it is predicted to gain under 4 meV more in the first or 8 meV in the second, and that gain is counted. One that runs out of steps may have up to 50 meV left. The size correction (after Kumagai and Oba) uses a static permittivity of 13.3 to 13.4 by axis.", "VASP then ran HSE06 on three of the defect's structures and on the perfect cell, with the atoms held. Those are the states that were stable in r²SCAN or might become so, and the hybrid hasn't tested any other charge. The valence-band top is the perfect cell's highest level, moved by r²SCAN's step from its k-point to the true top, and the gap of 5.3 eV is HSE06's by our DFT code. These values leave out spin–orbit coupling, which hardly changes the ground state's gap.", "The remaining notes are on the crystal's structure and ground state.", "The gap in r²SCAN is typically 20 to 30% too narrow, by our tests."], "caution": "Some of these results are doubtful; see the notes after them.", "structure": {"cell": {"a": 4.957, "c": 9.149}, "sites": [["Sc", "2b", 0, 0, 0], ["Al", "2c", "1/3", "2/3", 0.25], ["Te", "2d", "2/3", "1/3", 0.25], ["O", "12i", 0.0026, 0.355, 0.1361]], "relaxed_in": "r²SCAN", "starting_structure": "a calculated one from the Alexandria database"}, "values": {"host_band_gap_eV": 5.29, "stable_charges": [2, 1, 0], "further_charges_may_be_stable": true, "transition_levels": [{"charges": "+2/+1", "above_valence_band_eV": 2.12, "below_conduction_band_eV": 3.18}, {"charges": "+1/0", "above_valence_band_eV": 2.18, "below_conduction_band_eV": 3.11}]}, "ground_state": {"method": "r²SCAN", "program": "our DFT code", "energy_above_hull_meV_per_atom": 24, "magnetic_order": "none"}, "notes_on_the_results": {"notes": ["As the Fermi level rises through the gap, the defect's charge goes from +2 to +1, then 0. (+2/+1) lies 2.12 eV above the valence-band top and 3.18 eV below the conduction-band bottom. (+1/0) lies 2.18 eV above the valence-band top and 3.11 eV below the conduction-band bottom. No negative state was found to be stable in the gap.", "Counting from the valence-band top, the study from r²SCAN's energies, in the same gap, has (+2/+1) at 2.07 eV; (+1/0) at 2.23 eV.", "At a charge of +2, its nearest Al (at first 1.90 Å away) moves about 0.25 Å outwards, its nearest Te (at first 1.92 Å away) moves about 0.25 Å outwards, and its nearest Sc (at first 2.15 Å away) moves about 0.3 Å outwards. At a charge of +1, with one unpaired electron and 91% of the atoms' spin on one Te and four O, its nearest Al (at first 1.90 Å away) moves about 0.3 Å outwards, its nearest Te (at first 1.92 Å away) moves by under 0.05 Å on average, and its nearest Sc (at first 2.15 Å away) moves about 0.25 Å outwards. At a charge of 0, its nearest Al (at first 1.90 Å away) moves about 0.25 Å outwards, its nearest Te (at first 1.92 Å away) moves about 0.2 Å inwards, and its nearest Sc (at first 2.15 Å away) moves about 0.25 Å outwards.", "No run was made at a negative charge, since the search stops where PBEsol shows no level of the defect's own for more electrons, so such a state isn't ruled out.", "The charge +1 is stable by only 0.03 eV, which is within this method's error, so it may not be stable at all. HSE06 often makes so wide a gap too narrow, by a few tenths of an eV or, in the widest, by over 2 eV, so levels may lie further from one edge or both than is given, and one just inside the true gap may be missed."]}, "run_times": {"this_property": ["Our DFT code, r²SCAN single point (18 atoms, 75 k-points): 7 s on 4 vCPUs (AMD EPYC).", "Our DFT code, HSE06 single point with band energies (18 atoms, 32 k-points, bands at 3 k-points): 35 s on 16 vCPUs (AMD EPYC).", "Our DFT code, r²SCAN single point with band energies (18 atoms, 144 k-points, bands at 4 k-points): 12 s on 4 vCPUs (AMD EPYC).", "Our DFT code, r²SCAN DFPT Γ-point phonons, permittivity and Born charges with their ground state (18 atoms, 75 k-points, further k-points of its own for the field's response): 35 s on 16 vCPUs (AMD EPYC).", "pydefect, finite-size charge corrections, 8 runs: 2 to 3 s each on 4 vCPUs, summing to 17 s.", "Its runs, timed or not, include those on the perfect crystal, and the semilocal search for the defect's structures."]}}